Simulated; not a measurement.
{"material": "amorphous ZrSiO₄", "defect": "C in place of O", "method": "These results are calculated by density functional theory, in the hybrid HSE06 unless a key names another functional. The film is modelled by 6 periodic cells, with no surface, which were chosen from 8 for a low energy, a wide gap and few dangling bonds. First the learned potential PET-MAD-S 1.6 quenched them from the melt at about 70 K/ps, with springs to keep hot anions from pairing. r²SCAN then aged each by keeping whichever of over 100 local disturbances lowered it, and r²SCAN+rVV10 relaxed it to zero stress. Plain r²SCAN then relaxed its atoms once more. Each site is a random O atom of a cell. The film only relaxes about the defect, and isn't melted or annealed with it, so an impurity that was there during growth may be bonded otherwise. Our plane-wave PAW DFT code relaxed each charge at fixed volume and spin, first in r²SCAN (500 eV) from distorted starts and from the neighbouring charges' structures, and then in HSE06 (450 eV) from the best of those, at Γ. Spin–orbit coupling and zero-point motion are left out. Charged cells have Kumagai and Oba's correction, and vertical levels that of Gake et al., both in our own code, with the film's dielectric constants from perturbation theory in r²SCAN, at Γ in one to three of its cells.", "known_error": "In our tests, mostly on vacancies, H and main-group guests in oxides and nitrides, a site's thermodynamic level in HSE06 moved by 0.05 eV in VASP at the same structures (root mean square), by 0.2 in a cell four times as large, and by 0.2 with 60% more starts, which moved a mean of six sites by 0.1. Most hardly moved, and a few by 1 eV or more. Those starts moved HSE06's vertical levels by 0.4 eV, and formation energies in both HSE06 and r²SCAN by 0.2, apart from two sites in Si₃N₄. Where we compared them, HSE06's gaps of such cells lay from about 1.5 eV under measured ones (SiO₂ and AlN) to about 1 over (Nb₂O₅), so whether a level near an edge is in a real film's gap isn't settled.", "check_against_measurements": "In HSE06, eleven vertical levels in amorphous oxides were 0.9 eV from measured absorption, photoemission and detrapping energies (root mean square), which misses our bar of 0.6, though an absorption also has the attraction that these leave out. The error in a change was 1.2 eV, against 2.1 for predicting none. HSE06's thermodynamic levels in two silicate glasses failed against redox potentials in melts: under 80% of pairs were in order, and changes were worse than predicting none. A melt compensates each charge and these cells don't, and the errors follow the defect's charge, by about 1 eV for each unit.", "definitions": "A level is the Fermi level at which two relaxed charges are equal in energy, whatever barrier lies between them. A vertical level keeps the atoms of its first charge, and has no attraction between electron and hole. Each method's edges are its own highest filled and lowest empty levels of the same cell with nothing added. They can be tail states, and they and the film's own traps can lie on the miscoordinated atoms that a fast quench leaves. U is the level at which a charge gains an electron less that at which it loses one. It is given only at sites where every carrier is on or beside the defect, so its mean needn't be the difference of the mean levels. A carrier counts as spread if under about half of it lies in a sphere of 15 atoms' volume. So small a cell can't hold a shallow, hydrogen-like state. A state with no unpaired electron is spin-restricted. Each method has its own state of each charge, which is the lowest that it found, except that one with a spread carrier has to be 0.7 eV lower to count, and one with a carrier trapped elsewhere 0.5 eV. Charges that weren't tried can be lower, as the film itself can trap further carriers. A bond is any contact within 0.45 Å of the covalent radii's sum that no third atom bridges at over 80°. Formation energies have the Fermi level at the method's own valence edge, and exchange atoms with graphite and O₂ molecules. They leave out what the glass itself gained, where undoing the defect shows a gain. An atom's spin or share is that in its Voronoi cell.", "charges_tried": ["+2", "+1", "0", "−1", "−2"], "site": "5 of 6", "place_angstrom": [5.14, 10.77, 2.9], "bonds_of_the_O_that_was_there_in_r2scan": "Zr at 1.99, Zr at 2.13, Zr at 2.18 Å", "the_host_cells_atoms_by_number_of_bonds_in_r2scan": {"O": {"2": 34, "3": 36, "4": 2}, "Si": {"4": 16, "5": 2}, "Zr": {"5": 5, "6": 8, "7": 3, "8": 2}}, "structure_before_relaxing_made_from_the_r2scan_host": {"lattice_angstrom": [[11.803, -0.205, 0.02], [-0.202, 11.29, 0.054], [0.018, 0.055, 11.088]], "positions_angstrom": {"O1": [4.84, 5.66, 4.87], "O2": [3.04, 10.7, 7.77], "O3": [6.92, 8.67, 2.44], "O4": [7.75, 3.06, 1.81], "O5": [8.9, 2.7, 4.24], "O6": [6.62, 10.91, 5.34], "O7": [11.42, 4.5, 10.16], "O8": [1.6, 6.0, 0.35], "O9": [10.36, 0.57, 4.8], "O10": [9.71, 6.46, 0.41], "O11": [6.8, 9.79, 11.01], "O12": [1.65, 3.48, 7.23], "O13": [2.8, 0.0, 2.19], "O14": [5.56, 0.78, 7.35], "O15": [2.53, 6.04, 6.78], "O16": [4.6, 2.65, 2.06], "O17": [0.1, 8.46, 0.09], "O18": [9.66, 9.51, 0.78], "O19": [3.45, 1.85, 8.62], "O20": [-0.08, 5.3, 6.83], "O21": [6.94, 4.26, 6.98], "O22": [9.38, 7.53, 2.69], "O23": [0.31, 4.27, 1.89], "O24": [11.56, 6.36, 2.24], "O25": [3.39, 4.48, 8.83], "O26": [10.3, 9.24, 7.21], "O27": [2.0, 6.81, 2.85], "O28": [7.68, 6.57, 7.93], "O29": [9.44, 4.84, 2.73], "O30": [6.4, 9.01, 8.49], "O31": [1.45, 2.07, 1.13], "O32": [4.17, 3.37, 6.58], "O33": [1.29, 8.64, 7.42], "O34": [7.67, 7.07, 4.68], "O35": [1.55, 6.72, 8.95], "O36": [10.91, 10.2, 9.64], "O37": [3.96, 11.21, 5.28], "O38": [0.97, 7.35, 5.25], "O39": [2.26, 9.11, 3.93], "O40": [5.67, 1.91, 4.82], "O41": [4.54, 7.78, 3.48], "O42": [0.74, 11.01, 5.52], "O43": [7.66, 1.37, 10.82], "O44": [4.85, 11.05, 9.63], "O45": [0.52, 0.98, 3.12], "O46": [11.47, 2.11, 9.38], "O47": [3.8, 9.2, 0.56], "O48": [2.64, 4.49, 2.29], "O49": [7.05, 4.51, 3.92], "O50": [8.62, 11.03, 8.54], "O51": [10.36, 7.45, 4.99], "O52": [7.32, 6.33, 1.58], "O53": [0.27, 10.95, 0.82], "O54": [6.78, 4.69, 9.61], "O55": [3.39, 8.17, 6.28], "O56": [9.96, 2.01, 0.9], "O57": [9.12, 4.36, 8.5], "O58": [11.32, 9.68, 3.53], "O59": [10.05, 2.44, 6.69], "O60": [8.86, 8.61, 9.33], "O61": [8.16, 0.5, 2.21], "O62": [6.96, 7.34, 10.33], "O63": [5.2, 5.21, 2.16], "O64": [3.73, 7.69, 8.8], "O65": [4.67, 6.9, 11.0], "O66": [8.72, 9.48, 4.32], "O67": [11.48, 2.94, 4.62], "O68": [10.67, 6.86, 8.58], "O69": [4.23, 4.42, 11.19], "O70": [2.75, 2.14, 4.15], "O71": [1.81, 4.79, 4.79], "Si72": [9.73, 9.84, 8.59], "Si73": [7.65, 4.94, 8.26], "Si74": [3.2, 3.25, 7.83], "Si75": [4.25, 0.46, 8.34], "Si76": [2.5, 7.51, 7.68], "Si77": [9.95, 6.15, 1.97], "Si78": [5.6, 0.52, 5.74], "Si79": [1.34, 0.57, 1.73], "Si80": [8.29, 3.77, 3.19], "Si81": [4.1, 4.13, 1.69], "Si82": [11.12, 9.65, 0.08], "Si83": [11.67, -0.24, 4.31], "Si84": [10.16, 2.16, 5.12], "Si85": [7.5, 7.87, 8.85], "Si86": [8.97, 7.92, 4.28], "Si87": [8.39, 1.69, 1.14], "Si88": [1.3, 5.62, 1.9], "Si89": [1.41, 4.88, 6.36], "Zr90": [2.38, 10.02, 6.02], "Zr91": [6.99, 11.2, 9.65], "Zr92": [3.08, 6.81, 4.72], "Zr93": [0.36, 8.09, 3.58], "Zr94": [11.3, 7.53, 6.87], "Zr95": [6.24, 6.6, 3.38], "Zr96": [5.0, 8.76, 10.14], "Zr97": [8.11, 8.26, 0.83], "Zr98": [10.86, 3.55, 8.13], "Zr99": [7.22, 10.44, 3.47], "Zr100": [1.23, 3.14, 3.44], "Zr101": [3.76, 9.4, 2.48], "Zr102": [5.73, 3.96, 5.52], "Zr103": [11.62, 2.78, 11.2], "Zr104": [4.21, 1.22, 3.32], "Zr105": [3.13, 5.95, 10.06], "Zr106": [11.59, 6.54, 10.23], "Zr107": [6.14, 5.48, 0.19], "C108": [5.14, 10.77, 2.9]}}, "gap_in_hse06_ev": 5.63, "gap_in_r2scan_ev": 4.43, "levels": [{"charges": "+2/+1", "above_valence_edge_in_hse06_ev": 3.21, "below_conduction_edge_in_hse06_ev": 2.42, "above_valence_edge_in_r2scan_ev": 2.32}, {"charges": "+1/0", "above_valence_edge_in_hse06_ev": 3.6, "below_conduction_edge_in_hse06_ev": 2.03, "above_valence_edge_in_r2scan_ev": 2.88}, {"charges": "0/−1", "above_valence_edge_in_hse06_ev": 4.11, "below_conduction_edge_in_hse06_ev": 1.52, "above_valence_edge_in_r2scan_ev": 3.2}, {"charges": "−1/−2", "above_valence_edge_in_hse06_ev": 3.89, "below_conduction_edge_in_hse06_ev": 1.74, "above_valence_edge_in_r2scan_ev": 3.1}, {"charges": "0/−2", "above_valence_edge_in_hse06_ev": 4.0, "below_conduction_edge_in_hse06_ev": 1.63, "above_valence_edge_in_r2scan_ev": 3.15}], "vertical_levels": [{"from_charge": "+2", "to_charge": "+1", "above_valence_edge_in_hse06_ev": 4.49, "below_conduction_edge_in_hse06_ev": 1.13}, {"from_charge": "+1", "to_charge": "+2", "above_valence_edge_in_hse06_ev": 1.46, "below_conduction_edge_in_hse06_ev": 4.17}, {"from_charge": "+1", "to_charge": "0", "above_valence_edge_in_hse06_ev": 4.77, "below_conduction_edge_in_hse06_ev": 0.86}, {"from_charge": "0", "to_charge": "+1", "above_valence_edge_in_hse06_ev": 2.35, "below_conduction_edge_in_hse06_ev": 3.28}, {"from_charge": "−1", "to_charge": "0", "above_valence_edge_in_hse06_ev": 1.85, "below_conduction_edge_in_hse06_ev": 3.78}, {"from_charge": "−1", "to_charge": "−2", "above_valence_edge_in_hse06_ev": 4.92, "below_conduction_edge_in_hse06_ev": 0.71}, {"from_charge": "−2", "to_charge": "−1", "above_valence_edge_in_hse06_ev": 2.83, "below_conduction_edge_in_hse06_ev": 2.8}], "u_by_charge_in_hse06_ev": {"+1": 0.39, "0": 0.51, "−1": -0.22}, "gained_by_the_glass_itself_in_hse06_ev": 0.02, "states_in_hse06": [{"charge": "+2", "unpaired_electrons": 0, "carriers": "on or beside the defect", "lowest_of_the_charges_tried_at_fermi_levels": "below 3.21 eV", "formation_energy_in_r2scan_ev": 2.79, "correction_included_in_hse06_ev": 0.75, "bonds_of_the_added_C": "O at 1.24, Zr at 2.46, Zr at 2.62 Å", "new_bonds_between_anions": ["O3–C108 at 1.24 Å"], "other_minima": [{"uncorrected_energy_over_this_in_hse06_ev": 0.69, "unpaired_electrons": 2}], "unpaired_electrons_tried_in_either_method": [0, 2], "starts": {"HSE06": 2, "r²SCAN": 17}, "largest_force_ev_per_angstrom": 0.036, "relaxed_positions_of_atoms_that_moved_over_0.15_angstrom": {"O1": [4.72, 5.5, 5.0], "O2": [3.41, 10.34, 7.94], "O3": [5.94, 9.61, 2.45], "O4": [7.71, 3.15, 1.96], "O5": [8.85, 2.44, 4.24], "O6": [6.91, 11.18, 5.53], "O7": [11.66, 4.44, 9.9], "O10": [10.0, 5.9, 0.45], "O11": [7.11, 10.19, 11.23], "O12": [1.58, 3.34, 7.1], "O15": [2.37, 5.93, 6.74], "O17": [0.07, 8.39, -0.13], "O18": [9.78, 9.43, 0.83], "O19": [3.2, 1.63, 8.49], "O20": [-0.23, 5.07, 6.75], "O21": [6.78, 4.37, 7.31], "O22": [9.34, 7.32, 2.59], "O24": [11.64, 6.32, 2.4], "O25": [3.04, 4.24, 9.05], "O26": [10.39, 9.69, 7.18], "O28": [7.56, 6.68, 8.22], "O29": [9.47, 4.77, 2.97], "O30": [6.29, 9.01, 8.94], "O32": [4.15, 3.36, 6.81], "O34": [7.6, 7.26, 4.7], "O36": [10.88, 10.38, 9.7], "O37": [4.15, 11.09, 5.29], "O41": [4.49, 7.67, 3.59], "O43": [7.64, 1.71, 10.81], "O44": [4.86, 11.26, 9.76], "O46": [11.33, 2.03, 9.36], "O49": [7.12, 4.47, 4.23], "O50": [8.59, 11.3, 8.61], "O51": [10.21, 7.79, 4.96], "O52": [6.84, 7.12, 1.94], "O53": [0.43, 10.77, 0.86], "O54": [6.9, 4.87, 9.98], "O55": [3.28, 8.05, 6.22], "O56": [9.98, 2.38, 0.83], "O60": [8.89, 8.83, 9.07], "O61": [8.42, 0.68, 2.06], "O62": [7.54, 7.5, 10.72], "O63": [5.43, 5.09, 2.22], "O64": [3.58, 7.6, 8.64], "O65": [4.81, 7.13, 10.62], "O66": [8.44, 9.42, 3.51], "O67": [11.5, 2.81, 4.51], "O68": [10.66, 6.98, 8.42], "O69": [4.32, 4.71, 11.24], "Si72": [9.72, 10.15, 8.59], "Si73": [7.61, 5.06, 8.54], "Si74": [3.0, 3.14, 7.9], "Si76": [2.31, 7.41, 7.61], "Si77": [10.07, 5.95, 2.02], "Si80": [8.28, 3.75, 3.36], "Si83": [11.82, -0.26, 4.3], "Si85": [7.55, 7.99, 9.16], "Si86": [8.89, 7.93, 4.07], "Si87": [8.44, 1.97, 1.07], "Si89": [1.26, 4.75, 6.3], "Zr91": [7.01, 11.43, 9.79], "Zr92": [2.99, 6.68, 4.73], "Zr94": [11.16, 7.91, 6.83], "Zr95": [6.09, 6.43, 3.69], "Zr96": [4.45, 9.06, 9.75], "Zr97": [8.0, 8.76, 1.21], "Zr99": [8.06, 11.32, 3.91], "Zr102": [5.69, 3.92, 5.81], "Zr103": [11.71, 2.81, 11.07], "Zr106": [11.51, 6.47, 10.1], "Zr107": [6.16, 5.92, 0.34], "C108": [5.7, 10.72, 2.94]}}, {"charge": "+1", "unpaired_electrons": 1, "carriers": "on or beside the defect", "lowest_of_the_charges_tried_at_fermi_levels": "above 3.21 eV and below 3.60 eV", "formation_energy_in_r2scan_ev": 5.11, "correction_included_in_hse06_ev": 0.23, "bonds_of_the_added_C": "O at 1.33, Zr at 2.19, Zr at 2.27, Zr at 2.31 Å", "new_bonds_between_anions": ["O3–C108 at 1.33 Å"], "atoms_with_most_spin": [{"atom": "C108", "spin": 0.62}, {"atom": "O3", "spin": 0.16, "from_the_added_atom_angstrom": 1.3, "bonds": "C at 1.33, Zr at 2.23, Zr at 2.27, Zr at 2.60 Å"}], "unpaired_electrons_tried_in_either_method": [1, 3], "starts": {"HSE06": 1, "r²SCAN": 19}, "largest_force_ev_per_angstrom": 0.021, "relaxed_positions_of_atoms_that_moved_over_0.15_angstrom": {"O1": [4.73, 5.52, 5.02], "O2": [3.38, 10.34, 7.99], "O3": [6.15, 9.8, 2.73], "O4": [7.72, 3.15, 1.98], "O5": [8.8, 2.46, 4.29], "O6": [6.8, 11.12, 5.55], "O7": [11.7, 4.41, 9.87], "O9": [10.3, 0.41, 4.68], "O10": [10.05, 5.8, 0.44], "O11": [7.09, 10.17, 11.23], "O12": [1.56, 3.36, 7.12], "O15": [2.37, 5.94, 6.75], "O17": [0.07, 8.37, -0.15], "O18": [9.79, 9.42, 0.8], "O19": [3.18, 1.64, 8.51], "O20": [-0.23, 5.08, 6.76], "O21": [6.79, 4.34, 7.34], "O22": [9.33, 7.23, 2.54], "O24": [11.66, 6.31, 2.41], "O25": [3.02, 4.24, 9.08], "O26": [10.35, 9.65, 7.17], "O28": [7.56, 6.65, 8.24], "O29": [9.5, 4.73, 2.98], "O30": [6.28, 8.97, 8.95], "O32": [4.14, 3.4, 6.84], "O34": [7.65, 7.23, 4.7], "O36": [10.89, 10.35, 9.67], "O40": [5.62, 1.98, 4.95], "O41": [4.52, 7.7, 3.64], "O43": [7.67, 1.71, 10.83], "O44": [4.86, 11.27, 9.78], "O46": [11.32, 2.01, 9.37], "O49": [7.12, 4.48, 4.23], "O50": [8.58, 11.27, 8.62], "O51": [10.27, 7.72, 4.91], "O52": [6.78, 7.19, 1.95], "O53": [0.43, 10.76, 0.83], "O54": [6.91, 4.86, 10.01], "O55": [3.28, 8.07, 6.26], "O56": [9.99, 2.39, 0.85], "O59": [10.03, 2.26, 6.67], "O60": [8.89, 8.81, 9.07], "O61": [8.45, 0.66, 2.06], "O62": [7.56, 7.48, 10.74], "O63": [5.42, 5.11, 2.23], "O64": [3.56, 7.63, 8.68], "O65": [4.83, 7.12, 10.61], "O66": [8.55, 9.33, 3.43], "O67": [11.45, 2.76, 4.52], "O68": [10.66, 6.96, 8.41], "O69": [4.33, 4.74, 11.25], "Si72": [9.71, 10.12, 8.58], "Si73": [7.62, 5.03, 8.56], "Si74": [2.99, 3.16, 7.92], "Si76": [2.31, 7.42, 7.62], "Si77": [10.11, 5.88, 2.01], "Si80": [8.28, 3.73, 3.39], "Si85": [7.55, 7.96, 9.18], "Si86": [8.94, 7.87, 4.03], "Si87": [8.46, 1.97, 1.1], "Si89": [1.26, 4.76, 6.31], "Zr91": [7.01, 11.44, 9.81], "Zr94": [11.16, 7.88, 6.81], "Zr95": [6.11, 6.44, 3.71], "Zr96": [4.46, 9.07, 9.79], "Zr97": [8.0, 8.78, 1.23], "Zr99": [7.66, 11.1, 3.75], "Zr101": [3.92, 9.42, 2.53], "Zr102": [5.69, 3.92, 5.82], "Zr103": [11.71, 2.81, 11.07], "Zr106": [11.52, 6.44, 10.09], "Zr107": [6.16, 5.92, 0.36], "C108": [5.53, 10.98, 2.85]}}, {"charge": "0", "unpaired_electrons": 0, "carriers": "on or beside the defect", "lowest_of_the_charges_tried_at_fermi_levels": "above 3.60 eV and below 4.00 eV", "formation_energy_in_r2scan_ev": 7.99, "bonds_of_the_added_C": "O at 1.42, Zr at 2.09, Zr at 2.18, Zr at 2.18 Å", "new_bonds_between_anions": ["O3–C108 at 1.42 Å"], "other_minima": [{"uncorrected_energy_over_this_in_hse06_ev": 1.12, "unpaired_electrons": 2}], "unpaired_electrons_tried_in_either_method": [0, 2], "starts": {"HSE06": 2, "r²SCAN": 22}, "largest_force_ev_per_angstrom": 0.028, "relaxed_positions_of_atoms_that_moved_over_0.15_angstrom": {"O1": [4.72, 5.51, 5.01], "O2": [3.37, 10.35, 8.01], "O3": [6.12, 9.71, 2.5], "O4": [7.75, 3.19, 2.0], "O5": [8.87, 2.57, 4.34], "O6": [6.74, 11.06, 5.57], "O7": [11.69, 4.44, 9.88], "O10": [10.03, 5.83, 0.43], "O11": [7.1, 10.18, 11.13], "O12": [1.56, 3.37, 7.12], "O15": [2.35, 5.95, 6.75], "O16": [4.58, 2.63, 1.88], "O17": [0.01, 8.39, -0.14], "O19": [3.17, 1.66, 8.5], "O20": [-0.24, 5.09, 6.76], "O21": [6.77, 4.32, 7.31], "O22": [9.33, 7.3, 2.53], "O24": [11.65, 6.34, 2.38], "O25": [3.06, 4.28, 9.03], "O26": [10.35, 9.68, 7.16], "O28": [7.54, 6.64, 8.22], "O29": [9.5, 4.81, 2.99], "O30": [6.24, 8.94, 8.89], "O32": [4.12, 3.37, 6.78], "O34": [7.63, 7.24, 4.67], "O36": [10.83, 10.36, 9.66], "O41": [4.51, 7.69, 3.62], "O43": [7.7, 1.74, 10.87], "O44": [4.85, 11.3, 9.78], "O46": [11.31, 2.03, 9.39], "O49": [7.11, 4.51, 4.23], "O50": [8.54, 11.3, 8.6], "O51": [10.23, 7.78, 4.91], "O52": [6.81, 7.13, 1.93], "O53": [0.36, 10.79, 0.82], "O54": [6.89, 4.84, 9.98], "O55": [3.27, 8.07, 6.25], "O56": [10.01, 2.38, 0.9], "O59": [10.05, 2.28, 6.69], "O60": [8.85, 8.81, 9.0], "O61": [8.44, 0.69, 2.15], "O62": [7.52, 7.49, 10.72], "O63": [5.41, 5.1, 2.22], "O64": [3.55, 7.63, 8.66], "O65": [4.82, 7.12, 10.59], "O66": [8.47, 9.36, 3.42], "O67": [11.52, 2.79, 4.58], "O68": [10.66, 6.98, 8.4], "O69": [4.3, 4.73, 11.24], "O70": [2.83, 2.21, 4.01], "Si72": [9.66, 10.13, 8.56], "Si73": [7.59, 5.02, 8.53], "Si74": [2.99, 3.17, 7.89], "Si76": [2.29, 7.43, 7.61], "Si77": [10.1, 5.94, 2.0], "Si80": [8.31, 3.78, 3.41], "Si85": [7.52, 7.96, 9.14], "Si86": [8.91, 7.92, 4.01], "Si87": [8.47, 1.97, 1.16], "Si89": [1.24, 4.78, 6.29], "Zr91": [6.99, 11.53, 9.81], "Zr94": [11.14, 7.91, 6.81], "Zr95": [6.1, 6.43, 3.69], "Zr96": [4.44, 9.09, 9.75], "Zr97": [7.92, 8.8, 1.23], "Zr99": [7.34, 11.03, 3.65], "Zr102": [5.68, 3.9, 5.78], "Zr104": [4.31, 1.17, 3.19], "Zr106": [11.51, 6.47, 10.09], "Zr107": [6.14, 5.91, 0.34], "C108": [5.41, 10.94, 2.63]}}, {"charge": "−1", "unpaired_electrons": 1, "carriers": "on or beside the defect", "formation_energy_in_r2scan_ev": 11.18, "correction_included_in_hse06_ev": 0.13, "bonds_of_the_added_C": "Zr at 2.07, Zr at 2.16, Zr at 2.23 Å", "atoms_with_most_spin": [{"atom": "C108", "spin": 0.76}], "unpaired_electrons_tried_in_either_method": [1], "starts": {"HSE06": 1, "r²SCAN": 17}, "largest_force_ev_per_angstrom": 0.027, "relaxed_positions_of_atoms_that_moved_over_0.15_angstrom": {"O2": [3.43, 10.34, 7.98], "O3": [7.02, 8.6, 2.59], "O6": [6.69, 11.05, 5.37], "O11": [7.06, 9.81, 11.16], "O12": [1.62, 3.38, 7.02], "O16": [4.55, 2.68, 1.9], "O17": [0.16, 8.48, -0.09], "O19": [3.29, 1.67, 8.41], "O25": [2.99, 4.26, 8.98], "O26": [10.39, 9.37, 7.17], "O30": [6.27, 8.92, 8.73], "O32": [4.21, 3.51, 6.74], "O44": [5.0, 11.26, 9.68], "O47": [3.72, 9.25, 0.41], "O60": [8.84, 8.68, 9.12], "O61": [8.34, 0.47, 2.26], "O62": [7.34, 7.22, 10.44], "O64": [3.6, 7.58, 8.64], "O65": [4.77, 7.03, 10.63], "O66": [8.7, 9.42, 4.49], "O69": [4.22, 4.57, 11.13], "Si74": [3.06, 3.18, 7.8], "Si76": [2.39, 7.42, 7.55], "Zr91": [7.11, 11.17, 9.85], "Zr96": [4.49, 9.05, 9.73], "Zr107": [6.12, 5.64, 0.14]}}, {"charge": "−2", "unpaired_electrons": 0, "lowest_of_the_charges_tried_at_fermi_levels": "above 4.00 eV", "formation_energy_in_r2scan_ev": 14.28, "correction_included_in_hse06_ev": 0.59, "bonds_of_the_added_C": "Zr at 1.98, Zr at 2.06, Zr at 2.13 Å", "unpaired_electrons_tried_in_either_method": [0], "starts": {"HSE06": 1, "r²SCAN": 9}, "largest_force_ev_per_angstrom": 0.028, "relaxed_positions_of_atoms_that_moved_over_0.15_angstrom": {"O2": [3.44, 10.33, 8.03], "O3": [6.97, 8.56, 2.57], "O6": [6.68, 11.04, 5.38], "O9": [10.44, 0.56, 4.93], "O10": [9.83, 6.39, 0.49], "O11": [7.11, 9.81, 11.17], "O12": [1.63, 3.37, 7.01], "O17": [0.17, 8.49, -0.1], "O18": [9.76, 9.38, 0.81], "O19": [3.3, 1.67, 8.41], "O25": [2.96, 4.25, 9.0], "O26": [10.4, 9.39, 7.18], "O28": [7.53, 6.59, 7.97], "O30": [6.28, 8.93, 8.74], "O32": [4.23, 3.52, 6.78], "O37": [3.91, 11.27, 5.45], "O43": [7.78, 1.42, 10.93], "O44": [5.0, 11.28, 9.7], "O47": [3.7, 9.26, 0.36], "O60": [8.85, 8.67, 9.1], "O61": [8.35, 0.47, 2.29], "O62": [7.35, 7.22, 10.45], "O64": [3.61, 7.55, 8.64], "O65": [4.77, 7.02, 10.64], "Si76": [2.39, 7.41, 7.56], "Si87": [8.49, 1.67, 1.25], "Zr91": [7.1, 11.18, 9.87], "Zr96": [4.47, 9.06, 9.72], "Zr97": [8.14, 8.22, 0.97], "Zr107": [6.12, 5.63, 0.15]}}]}